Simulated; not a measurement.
{"material": "amorphous Al₀.₈Hf₀.₂O₁.₁₆N₀.₂₉ on GaN", "family": "amorphous insulators on GaN and silicon carbide", "design": {"channel": "GaN", "host": "Al", "guest": "Hf", "share": 0.2, "nitrogen": 0.2}, "what": "one periodic stack of amorphous Al₀.₈Hf₀.₂O₁.₁₆N₀.₂₉ and GaN(0001), with two interfaces", "formula": "Al40Ga120Hf10H18N136O65", "method": "Quenched from the melt with the learned potential PET-MAD, and partly relaxed in r²SCAN with the channel's inner planes held. The barriers use this stack's line-up, HSE06 edges for the channel, and dielectric-dependent PBE0 edges for the vibrating glass. The channel is two mirrored halves, whose backs are capped with hydrogen and face each other across a gap.", "check_against_measurements": {"summary": "Barriers for holes were compared with 18 photoemission values from three groups, mostly of simple oxides on GaN. A change of insulator within one group's values was 0.63 eV off, against 1.03 eV for predicting no change, but among the metal oxides alone it was hardly better than predicting no change. Barriers for electrons failed the same check (1.6 eV off, no better than no change), and oxynitrides, the interface's own dipole and the other properties are unchecked.", "properties": {"barrier for holes": {"bar": "missed, with an error in a change of 0.63 eV, where 0.5 was allowed and predicting no change gives 1.03", "least_change_taken_as_resolved": "0.65 eV"}}, "failed": {"barrier for electrons": "an error in a change of 1.63 eV, against a bar of 0.50 and 1.60 for predicting no change"}}, "known_limit": "Against 12 measured cases on GaN and SiC, ten of this method's conduction edges were within about 0.8 eV, as often high as low. MgO's was about 3 eV too low, and that of an oxide of Al and Ti 1.5 eV too high. So a change in the barrier for electrons between insulators was no better than predicting none.", "caveats": ["By our own rule, a cell is partly crystallised if its cations' strongest Bragg peak is over half a perfect crystal's. Glassy ones have 0.15 to 0.4 of it, and some lie between.", "The hybrid's gaps of these glasses can miss those of real films by about 2 eV either way. Silica's is 9.9 eV against a measured 8.9 (Afanas'ev and Stesmans, 2000), and MgO's barriers on GaN are 2.3 eV for holes and 0.1 for electrons, against a measured 1.2 and 2.8 (Supardan and colleagues, 2019)."], "against_photoemission": "This very pair wasn't compared. In the check's Al₂O₃ on GaN, the insulator's conduction edge over the channel's valence edge is 0.13 eV above the median of 3 series of measurements (whose values span 0.8 eV), and the barrier for holes is within 0.1 eV of the median of 2 series of measurements (whose values span 0.8 eV). Nitrogen moves the valence edge, and this design may miss by another amount.", "quench_ps": 13.8, "partly_crystallised": false, "strongest_bragg_peak_of_the_cations": 0.371, "barriers_ev": {"electrons": 2.023, "holes": 0.64}, "r2scan_gap_at_one_k_point_ev": 1.702, "largest_force_left_ev_angstrom": 0.049, "structure_from_learned_potential": {"lattice_angstrom": [[9.567, 5.524, 0.0], [-9.567, 5.524, 0.0], [0.0, 0.0, 45.632]], "sites_fractional": [["Ga", 0.9999, 0.4963, 0.6141], ["Ga", 0.1651, 0.8311, 0.6133], ["Ga", 0.9958, 0.9992, 0.6128], ["Ga", 0.1686, 0.3324, 0.6144], ["Ga", 0.3327, 0.6653, 0.6109], ["Ga", 0.329, 0.1626, 0.6163], ["Ga", 0.4998, 0.5009, 0.6144], ["Ga", 0.6646, 0.8355, 0.6148], ["Ga", 0.4938, 0.9944, 0.6162], ["Ga", 0.6661, 0.3334, 0.6156], ["Ga", 0.8312, 0.664, 0.6176], ["Ga", 0.8332, 0.1665, 0.615], ["N", 0.1636, 0.6643, 0.6003], ["N", 0.3321, 0.9996, 0.601], ["N", 0.1667, 0.1652, 0.6004], ["N", 0.334, 0.4978, 0.5994], ["N", 0.4984, 0.8346, 0.5996], ["N", 0.4966, 0.3307, 0.6022], ["N", 0.6684, 0.6677, 0.6019], ["N", 0.8303, 0.001, 0.5996], ["N", 0.6627, 0.1631, 0.6028], ["N", 0.8336, 0.5005, 0.6014], ["N", 0.9957, 0.8285, 0.6009], ["N", 0.0, 0.3311, 0.6004], ["Ga", 0.1658, 0.6663, 0.5573], ["Ga", 0.3338, 0.0006, 0.5581], ["Ga", 0.1672, 0.1667, 0.5578], ["Ga", 0.3335, 0.499, 0.5572], ["Ga", 0.5006, 0.8345, 0.5574], ["Ga", 0.4992, 0.3326, 0.5586], ["Ga", 0.6676, 0.6672, 0.5585], ["Ga", 0.8328, 0.0003, 0.5575], ["Ga", 0.6661, 0.1658, 0.5588], ["Ga", 0.8334, 0.5008, 0.5584], ["Ga", 0.9987, 0.832, 0.558], ["Ga", 0.0, 0.3328, 0.5578], ["N", 0.0, 0.5, 0.5439], ["N", 0.1667, 0.8333, 0.5439], ["N", 0.0, 0.0, 0.5439], ["N", 0.1667, 0.3333, 0.5439], ["N", 0.3333, 0.6667, 0.5439], ["N", 0.3333, 0.1667, 0.5439], ["N", 0.5, 0.5, 0.5439], ["N", 0.6667, 0.8333, 0.5439], ["N", 0.5, 0.0, 0.5439], ["N", 0.6667, 0.3333, 0.5439], ["N", 0.8333, 0.6667, 0.5439], ["N", 0.8333, 0.1667, 0.5439], ["Ga", 0.0, 0.5, 0.501], ["Ga", 0.1667, 0.8333, 0.501], ["Ga", 0.0, 0.0, 0.501], ["Ga", 0.1667, 0.3333, 0.501], ["Ga", 0.3333, 0.6667, 0.501], ["Ga", 0.3333, 0.1667, 0.501], ["Ga", 0.5, 0.5, 0.501], ["Ga", 0.6667, 0.8333, 0.501], ["Ga", 0.5, 0.0, 0.501], ["Ga", 0.6667, 0.3333, 0.501], ["Ga", 0.8333, 0.6667, 0.501], ["Ga", 0.8333, 0.1667, 0.501], ["N", 0.1667, 0.6667, 0.487], ["N", 0.3333, 1.0, 0.487], ["N", 0.1667, 0.1667, 0.487], ["N", 0.3333, 0.5, 0.487], ["N", 0.5, 0.8333, 0.487], ["N", 0.5, 0.3333, 0.487], ["N", 0.6667, 0.6667, 0.487], ["N", 0.8333, 1.0, 0.487], ["N", 0.6667, 0.1667, 0.487], ["N", 0.8333, 0.5, 0.487], ["N", 0.0, 0.8333, 0.487], ["N", 1.0, 0.3333, 0.487], ["Ga", 0.1667, 0.6667, 0.4441], ["Ga", 0.3333, 1.0, 0.4441], ["Ga", 0.1667, 0.1667, 0.4441], ["Ga", 0.3333, 0.5, 0.4441], ["Ga", 0.5, 0.8333, 0.4441], ["Ga", 0.5, 0.3333, 0.4441], ["Ga", 0.6667, 0.6667, 0.4441], ["Ga", 0.8333, 1.0, 0.4441], ["Ga", 0.6667, 0.1667, 0.4441], ["Ga", 0.8333, 0.5, 0.4441], ["Ga", 0.0, 0.8333, 0.4441], ["Ga", 1.0, 0.3333, 0.4441], ["N", 0.0, 0.5, 0.4301], ["N", 0.1667, 0.8333, 0.4301], ["N", 0.0, 0.0, 0.4301], ["N", 0.1667, 0.3333, 0.4301], ["N", 0.3333, 0.6667, 0.4301], ["N", 0.3333, 0.1667, 0.4301], ["N", 0.5, 0.5, 0.4301], ["N", 0.6667, 0.8333, 0.4301], ["N", 0.5, 0.0, 0.4301], ["N", 0.6667, 0.3333, 0.4301], ["N", 0.8333, 0.6667, 0.4301], ["N", 0.8333, 0.1667, 0.4301], ["Ga", 0.0, 0.5, 0.3872], ["Ga", 0.1667, 0.8333, 0.3872], ["Ga", 0.0, 0.0, 0.3872], ["Ga", 0.1667, 0.3333, 0.3872], ["Ga", 0.3333, 0.6667, 0.3872], ["Ga", 0.3333, 0.1667, 0.3872], ["Ga", 0.5, 0.5, 0.3872], ["Ga", 0.6667, 0.8333, 0.3872], ["Ga", 0.5, 0.0, 0.3872], ["Ga", 0.6667, 0.3333, 0.3872], ["Ga", 0.8333, 0.6667, 0.3872], ["Ga", 0.8333, 0.1667, 0.3872], ["N", 0.1667, 0.6667, 0.3732], ["N", 0.3333, 1.0, 0.3732], ["N", 0.1667, 0.1667, 0.3732], ["N", 0.3333, 0.5, 0.3732], ["N", 0.5, 0.8333, 0.3732], ["N", 0.5, 0.3333, 0.3732], ["N", 0.6667, 0.6667, 0.3732], ["N", 0.8333, 1.0, 0.3732], ["N", 0.6667, 0.1667, 0.3732], ["N", 0.8333, 0.5, 0.3732], ["N", 0.0, 0.8333, 0.3732], ["N", 1.0, 0.3333, 0.3732], ["H", 0.3333, 1.0, 0.3508], ["H", 0.1667, 0.1667, 0.3508], ["H", 0.3333, 0.5, 0.3508], ["H", 0.5, 0.8333, 0.3508], ["H", 0.6667, 0.6667, 0.3508], ["H", 0.6667, 0.1667, 0.3508], ["H", 0.8333, 0.5, 0.3508], ["H", 0.0, 0.8333, 0.3508], ["H", 1.0, 0.3333, 0.3508], ["Ga", 0.9974, 0.4994, 0.9983], ["Ga", 0.1667, 0.8323, 0.0002], ["Ga", 0.0019, 0.0041, 0.9969], ["Ga", 0.1701, 0.3371, 0.9989], ["Ga", 0.3335, 0.6671, 0.0015], ["Ga", 0.3346, 0.1727, 0.0028], ["Ga", 0.5066, 0.5101, 0.9985], ["Ga", 0.6688, 0.8408, 0.002], ["Ga", 0.5025, 0.0078, 0.0027], ["Ga", 0.6694, 0.3389, 0.9999], ["Ga", 0.8371, 0.6734, 0.0002], ["Ga", 0.8357, 0.1684, 0.0031], ["N", 0.1654, 0.6662, 0.0141], ["N", 0.3315, 0.0013, 0.0141], ["N", 0.166, 0.1697, 0.0143], ["N", 0.338, 0.5022, 0.014], ["N", 0.499, 0.837, 0.0144], ["N", 0.5044, 0.3422, 0.0138], ["N", 0.6703, 0.6727, 0.0139], ["N", 0.8382, 0.0003, 0.0153], ["N", 0.669, 0.1745, 0.0158], ["N", 0.8344, 0.505, 0.0134], ["N", 0.0033, 0.8376, 0.0137], ["N", 0.0051, 0.339, 0.0144], ["Ga", 0.1658, 0.6661, 0.0568], ["Ga", 0.3324, 0.9995, 0.0573], ["Ga", 0.1652, 0.1666, 0.0567], ["Ga", 0.3338, 0.4993, 0.0567], ["Ga", 0.4998, 0.8335, 0.0574], ["Ga", 0.5014, 0.3354, 0.0569], ["Ga", 0.667, 0.6668, 0.0569], ["Ga", 0.835, 0.9998, 0.0574], ["Ga", 0.6675, 0.1684, 0.0578], ["Ga", 0.8339, 0.5006, 0.0566], ["Ga", 0.0005, 0.8346, 0.0565], ["Ga", 0.0017, 0.3349, 0.0569], ["N", 0.0, 0.5, 0.0709], ["N", 0.1667, 0.8333, 0.0709], ["N", 0.0, 0.0, 0.0709], ["N", 0.1667, 0.3333, 0.0709], ["N", 0.3333, 0.6667, 0.0709], ["N", 0.3333, 0.1667, 0.0709], ["N", 0.5, 0.5, 0.0709], ["N", 0.6667, 0.8333, 0.0709], ["N", 0.5, 0.0, 0.0709], ["N", 0.6667, 0.3333, 0.0709], ["N", 0.8333, 0.6667, 0.0709], ["N", 0.8333, 0.1667, 0.0709], ["Ga", 0.0, 0.5, 0.1138], ["Ga", 0.1667, 0.8333, 0.1138], ["Ga", 0.0, 0.0, 0.1138], ["Ga", 0.1667, 0.3333, 0.1138], ["Ga", 0.3333, 0.6667, 0.1138], ["Ga", 0.3333, 0.1667, 0.1138], ["Ga", 0.5, 0.5, 0.1138], ["Ga", 0.6667, 0.8333, 0.1138], ["Ga", 0.5, 0.0, 0.1138], ["Ga", 0.6667, 0.3333, 0.1138], ["Ga", 0.8333, 0.6667, 0.1138], ["Ga", 0.8333, 0.1667, 0.1138], ["N", 0.1667, 0.6667, 0.1279], ["N", 0.3333, 1.0, 0.1279], ["N", 0.1667, 0.1667, 0.1279], ["N", 0.3333, 0.5, 0.1279], ["N", 0.5, 0.8333, 0.1279], ["N", 0.5, 0.3333, 0.1279], ["N", 0.6667, 0.6667, 0.1279], ["N", 0.8333, 1.0, 0.1279], ["N", 0.6667, 0.1667, 0.1279], ["N", 0.8333, 0.5, 0.1279], ["N", 0.0, 0.8333, 0.1279], ["N", 1.0, 0.3333, 0.1279], ["Ga", 0.1667, 0.6667, 0.1707], ["Ga", 0.3333, 1.0, 0.1707], ["Ga", 0.1667, 0.1667, 0.1707], ["Ga", 0.3333, 0.5, 0.1707], ["Ga", 0.5, 0.8333, 0.1707], ["Ga", 0.5, 0.3333, 0.1707], ["Ga", 0.6667, 0.6667, 0.1707], ["Ga", 0.8333, 1.0, 0.1707], ["Ga", 0.6667, 0.1667, 0.1707], ["Ga", 0.8333, 0.5, 0.1707], ["Ga", 0.0, 0.8333, 0.1707], ["Ga", 1.0, 0.3333, 0.1707], ["N", 0.0, 0.5, 0.1848], ["N", 0.1667, 0.8333, 0.1848], ["N", 0.0, 0.0, 0.1848], ["N", 0.1667, 0.3333, 0.1848], ["N", 0.3333, 0.6667, 0.1848], ["N", 0.3333, 0.1667, 0.1848], ["N", 0.5, 0.5, 0.1848], ["N", 0.6667, 0.8333, 0.1848], ["N", 0.5, 0.0, 0.1848], ["N", 0.6667, 0.3333, 0.1848], ["N", 0.8333, 0.6667, 0.1848], ["N", 0.8333, 0.1667, 0.1848], ["Ga", 0.0, 0.5, 0.2277], ["Ga", 0.1667, 0.8333, 0.2277], ["Ga", 0.0, 0.0, 0.2277], ["Ga", 0.1667, 0.3333, 0.2277], ["Ga", 0.3333, 0.6667, 0.2277], ["Ga", 0.3333, 0.1667, 0.2277], ["Ga", 0.5, 0.5, 0.2277], ["Ga", 0.6667, 0.8333, 0.2277], ["Ga", 0.5, 0.0, 0.2277], ["Ga", 0.6667, 0.3333, 0.2277], ["Ga", 0.8333, 0.6667, 0.2277], ["Ga", 0.8333, 0.1667, 0.2277], ["N", 0.1667, 0.6667, 0.2417], ["N", 0.3333, 1.0, 0.2417], ["N", 0.1667, 0.1667, 0.2417], ["N", 0.3333, 0.5, 0.2417], ["N", 0.5, 0.8333, 0.2417], ["N", 0.5, 0.3333, 0.2417], ["N", 0.6667, 0.6667, 0.2417], ["N", 0.8333, 1.0, 0.2417], ["N", 0.6667, 0.1667, 0.2417], ["N", 0.8333, 0.5, 0.2417], ["N", 0.0, 0.8333, 0.2417], ["N", 1.0, 0.3333, 0.2417], ["H", 0.3333, 1.0, 0.264], ["H", 0.1667, 0.1667, 0.264], ["H", 0.3333, 0.5, 0.264], ["H", 0.5, 0.8333, 0.264], ["H", 0.6667, 0.6667, 0.264], ["H", 0.6667, 0.1667, 0.264], ["H", 0.8333, 0.5, 0.264], ["H", 0.0, 0.8333, 0.264], ["H", 1.0, 0.3333, 0.264], ["Al", 0.8359, 0.4655, 0.7908], ["O", 0.0483, 0.3808, 0.7099], ["Al", 0.763, 0.1752, 0.8918], ["O", 0.5278, 0.0426, 0.9625], ["Al", 0.0543, 0.8076, 0.7856], ["O", 0.6555, 0.3456, 0.9579], ["O", 0.4489, 0.4414, 0.8216], ["O", 0.6856, 0.362, 0.6546], ["N", 0.7222, 0.4088, 0.8339], ["O", 0.6604, 0.7231, 0.8196], ["O", 0.151, 0.342, 0.8542], ["Al", 0.0272, 0.9637, 0.7282], ["O", 0.0216, 0.1598, 0.6968], ["Al", 0.9608, 0.4626, 0.7242], ["N", 0.785, 0.8048, 0.9081], ["O", 0.1533, 0.8368, 0.6543], ["O", 0.9649, 0.9056, 0.7983], ["Hf", 0.9588, 0.2118, 0.8394], ["Al", 0.3281, 0.1637, 0.888], ["O", 0.3411, 0.8676, 0.8755], ["O", 0.1263, 0.6462, 0.8565], ["Al", 0.2889, 0.0813, 0.82], ["O", 0.042, 0.844, 0.904], ["N", 0.0409, 0.0059, 0.9561], ["Al", 0.0185, 0.8386, 0.9437], ["N", 0.4787, 0.1847, 0.8173], ["Al", 0.537, 0.3581, 0.8355], ["O", 0.9356, 0.037, 0.8567], ["O", 0.203, 0.6208, 0.9097], ["O", 0.404, 0.2444, 0.7594], ["N", 0.9893, 0.9946, 0.6539], ["O", 0.8078, 0.303, 0.9183], ["O", 0.8782, 0.3079, 0.8645], ["N", 0.6574, 0.8635, 0.655], ["O", 0.6861, 0.3438, 0.7732], ["O", 0.0082, 0.2189, 0.7992], ["N", 0.8417, 0.6651, 0.6634], ["O", 0.8516, 0.9114, 0.7172], ["O", 0.7356, 0.1323, 0.8158], ["Al", 0.3004, 0.9771, 0.6754], ["O", 0.3608, 0.4891, 0.9061], ["N", 0.4971, 0.0252, 0.7667], ["O", 0.4423, 0.9576, 0.6572], ["Hf", 0.9592, 0.0044, 0.898], ["Al", 0.6929, 0.7261, 0.9426], ["O", 0.9813, 0.4739, 0.8148], ["N", 0.4319, 0.1205, 0.9104], ["O", 0.3238, 0.8873, 0.7095], ["O", 0.36, 0.6053, 0.7017], ["Al", 0.3425, 0.5103, 0.943], ["O", 0.5397, 0.7627, 0.7535], ["O", 0.66, 0.8527, 0.9607], ["O", 0.0748, 0.8528, 0.7478], ["Al", 0.4355, 0.3362, 0.7258], ["O", 0.0749, 0.1129, 0.7495], ["O", 0.3038, 0.637, 0.9613], ["N", 0.2087, 0.7165, 0.7665], ["O", 0.0354, 0.6343, 0.7076], ["Al", 0.033, 0.0839, 0.7872], ["O", 0.3029, 0.1324, 0.6579], ["Hf", 0.3328, 0.3737, 0.7839], ["Hf", 0.4857, 0.8125, 0.6776], ["O", 0.955, 0.4642, 0.7612], ["Al", 0.3333, 0.5069, 0.6686], ["Al", 0.8646, 0.7113, 0.8905], ["Al", 0.6649, 0.0112, 0.948], ["Al", 0.6375, 0.3111, 0.6904], ["O", 0.5218, 0.5682, 0.9577], ["O", 0.4375, 0.325, 0.8692], ["O", 0.1804, 0.3866, 0.759], ["Al", 0.8282, 0.7472, 0.8179], ["Hf", 0.142, 0.836, 0.8555], ["N", 0.9192, 0.721, 0.8516], ["Al", 0.2816, 0.6865, 0.8762], ["Hf", 0.9077, 0.5033, 0.8554], ["O", 0.8878, 0.6507, 0.7927], ["O", 0.1819, 0.1553, 0.9068], ["O", 0.8377, 0.7017, 0.9587], ["Hf", 0.1376, 0.5203, 0.7837], ["O", 0.4973, 0.5216, 0.6557], ["O", 0.862, 0.1819, 0.6566], ["N", 0.1848, 0.3362, 0.9563], ["Al", 0.5219, 0.2022, 0.7768], ["Al", 0.6408, 0.0015, 0.7888], ["O", 0.8395, 0.5467, 0.902], ["N", 0.2134, 0.8905, 0.811], ["Al", 0.497, 0.1784, 0.9458], ["Al", 0.6477, 0.5887, 0.6801], ["Al", 0.1179, 0.2724, 0.7272], ["O", 0.7698, 0.997, 0.7679], ["O", 0.6182, 0.1289, 0.8672], ["Al", 0.4797, 0.6266, 0.7297], ["O", 0.2371, 0.051, 0.858], ["N", 0.1817, 0.34, 0.6562], ["Al", 0.0186, 0.3297, 0.6716], ["O", 0.6283, 0.0109, 0.9108], ["O", 0.3531, 0.1904, 0.9621], ["Al", 0.6982, 0.8871, 0.7379], ["O", 0.1405, 0.7903, 0.9586], ["O", 0.1236, 0.9632, 0.6969], ["N", 0.8294, 0.1496, 0.9633], ["O", 0.2738, 0.2819, 0.7077], ["Al", 0.8157, 0.4468, 0.935], ["O", 0.3295, 0.5573, 0.7994], ["O", 0.6156, 0.9582, 0.7109], ["O", 0.3407, 0.656, 0.6508], ["Al", 0.3516, 0.8659, 0.7878], ["Al", 0.65, 0.2092, 0.8328], ["Al", 0.4887, 0.6955, 0.8178], ["Al", 0.1654, 0.7693, 0.7306], ["Al", 0.485, 0.0144, 0.8913], ["O", 0.9968, 0.475, 0.6554], ["Al", 0.1685, 0.1694, 0.6746], ["O", 0.2136, 0.1699, 0.8021], ["O", 0.5806, 0.4284, 0.7019], ["Hf", 0.344, 0.4458, 0.8647], ["Al", 0.9044, 0.5414, 0.6757], ["Hf", 0.8364, 0.0028, 0.6771], ["Hf", 0.9739, 0.2958, 0.94], ["Al", 0.0074, 0.8485, 0.6675], ["O", 0.398, 0.6487, 0.855], ["O", 0.6202, 0.6953, 0.7042], ["O", 0.4883, 0.8523, 0.8075], ["O", 0.51, 0.158, 0.7066], ["Al", 0.1584, 0.6444, 0.9442], ["O", 0.913, 0.1549, 0.9056], ["O", 0.8124, 0.4025, 0.7025], ["N", 0.9852, 0.4909, 0.9561], ["Al", 0.1954, 0.1741, 0.9456], ["O", 0.4512, 0.4777, 0.7481], ["Al", 0.4962, 0.0138, 0.7263]]}, "structure_after_r2scan": {"lattice_angstrom": [[9.567, 5.524, 0.0], [-9.567, 5.524, 0.0], [0.0, 0.0, 45.632]], "sites_fractional": [["Ga", 0.9997, 0.4939, 0.6145], ["Ga", 0.1659, 0.8309, 0.6138], ["Ga", 0.9952, 0.9971, 0.6132], ["Ga", 0.169, 0.3313, 0.6146], ["Ga", 0.3322, 0.6635, 0.611], ["Ga", 0.3288, 0.1617, 0.6162], ["Ga", 0.5006, 0.5001, 0.6146], ["Ga", 0.6639, 0.8341, 0.615], ["Ga", 0.4932, 0.9931, 0.6157], ["Ga", 0.6653, 0.3312, 0.6153], ["Ga", 0.8321, 0.6618, 0.6179], ["Ga", 0.8332, 0.1654, 0.615], ["N", 0.1633, 0.6633, 0.6006], ["N", 0.3316, 0.9988, 0.6007], ["N", 0.1661, 0.1635, 0.6004], ["N", 0.3347, 0.4969, 0.5993], ["N", 0.4975, 0.8329, 0.5995], ["N", 0.4965, 0.3298, 0.602], ["N", 0.6693, 0.6666, 0.602], ["N", 0.8301, 0.9999, 0.5997], ["N", 0.6628, 0.1616, 0.6025], ["N", 0.8337, 0.4984, 0.6014], ["N", 0.9962, 0.8271, 0.601], ["N", 0.0003, 0.33, 0.6003], ["Ga", 0.1656, 0.6662, 0.5577], ["Ga", 0.3335, 0.0004, 0.5581], ["Ga", 0.1671, 0.1665, 0.558], ["Ga", 0.3336, 0.4989, 0.5573], ["Ga", 0.5006, 0.8343, 0.5575], ["Ga", 0.499, 0.3325, 0.5586], ["Ga", 0.6679, 0.6671, 0.5587], ["Ga", 0.8328, 0.0003, 0.5577], ["Ga", 0.6661, 0.1656, 0.5588], ["Ga", 0.8336, 0.5007, 0.5585], ["Ga", 0.9987, 0.8318, 0.5582], ["Ga", 0.0002, 0.3327, 0.5579], ["N", 0.0, 0.5, 0.5439], ["N", 0.1667, 0.8333, 0.5439], ["N", 0.0, 0.0, 0.5439], ["N", 0.1667, 0.3333, 0.5439], ["N", 0.3333, 0.6667, 0.5439], ["N", 0.3333, 0.1667, 0.5439], ["N", 0.5, 0.5, 0.5439], ["N", 0.6667, 0.8333, 0.5439], ["N", 0.5, 0.0, 0.5439], ["N", 0.6667, 0.3333, 0.5439], ["N", 0.8333, 0.6667, 0.5439], ["N", 0.8333, 0.1667, 0.5439], ["Ga", 0.0, 0.5, 0.501], ["Ga", 0.1667, 0.8333, 0.501], ["Ga", 0.0, 0.0, 0.501], ["Ga", 0.1667, 0.3333, 0.501], ["Ga", 0.3333, 0.6667, 0.501], ["Ga", 0.3333, 0.1667, 0.501], ["Ga", 0.5, 0.5, 0.501], ["Ga", 0.6667, 0.8333, 0.501], ["Ga", 0.5, 0.0, 0.501], ["Ga", 0.6667, 0.3333, 0.501], ["Ga", 0.8333, 0.6667, 0.501], ["Ga", 0.8333, 0.1667, 0.501], ["N", 0.1667, 0.6667, 0.487], ["N", 0.3333, 1.0, 0.487], ["N", 0.1667, 0.1667, 0.487], ["N", 0.3333, 0.5, 0.487], ["N", 0.5, 0.8333, 0.487], ["N", 0.5, 0.3333, 0.487], ["N", 0.6667, 0.6667, 0.487], ["N", 0.8333, 1.0, 0.487], ["N", 0.6667, 0.1667, 0.487], ["N", 0.8333, 0.5, 0.487], ["N", 0.0, 0.8333, 0.487], ["N", 1.0, 0.3333, 0.487], ["Ga", 0.1667, 0.6667, 0.4441], ["Ga", 0.3333, 1.0, 0.4441], ["Ga", 0.1667, 0.1667, 0.4441], ["Ga", 0.3333, 0.5, 0.4441], ["Ga", 0.5, 0.8333, 0.4441], ["Ga", 0.5, 0.3333, 0.4441], ["Ga", 0.6667, 0.6667, 0.4441], ["Ga", 0.8333, 1.0, 0.4441], ["Ga", 0.6667, 0.1667, 0.4441], ["Ga", 0.8333, 0.5, 0.4441], ["Ga", 0.0, 0.8333, 0.4441], ["Ga", 1.0, 0.3333, 0.4441], ["N", 0.0, 0.5, 0.4301], ["N", 0.1667, 0.8333, 0.4301], ["N", 0.0, 0.0, 0.4301], ["N", 0.1667, 0.3333, 0.4301], ["N", 0.3333, 0.6667, 0.4301], ["N", 0.3333, 0.1667, 0.4301], ["N", 0.5, 0.5, 0.4301], ["N", 0.6667, 0.8333, 0.4301], ["N", 0.5, 0.0, 0.4301], ["N", 0.6667, 0.3333, 0.4301], ["N", 0.8333, 0.6667, 0.4301], ["N", 0.8333, 0.1667, 0.4301], ["Ga", 0.0, 0.5, 0.3872], ["Ga", 0.1667, 0.8333, 0.3872], ["Ga", 0.0, 0.0, 0.3872], ["Ga", 0.1667, 0.3333, 0.3872], ["Ga", 0.3333, 0.6667, 0.3872], ["Ga", 0.3333, 0.1667, 0.3872], ["Ga", 0.5, 0.5, 0.3872], ["Ga", 0.6667, 0.8333, 0.3872], ["Ga", 0.5, 0.0, 0.3872], ["Ga", 0.6667, 0.3333, 0.3872], ["Ga", 0.8333, 0.6667, 0.3872], ["Ga", 0.8333, 0.1667, 0.3872], ["N", 0.1667, 0.6667, 0.3732], ["N", 0.3333, 1.0, 0.3732], ["N", 0.1667, 0.1667, 0.3732], ["N", 0.3333, 0.5, 0.3732], ["N", 0.5, 0.8333, 0.3732], ["N", 0.5, 0.3333, 0.3732], ["N", 0.6667, 0.6667, 0.3732], ["N", 0.8333, 1.0, 0.3732], ["N", 0.6667, 0.1667, 0.3732], ["N", 0.8333, 0.5, 0.3732], ["N", 0.0, 0.8333, 0.3732], ["N", 1.0, 0.3333, 0.3732], ["H", 0.3333, 1.0, 0.3508], ["H", 0.1667, 0.1667, 0.3508], ["H", 0.3333, 0.5, 0.3508], ["H", 0.5, 0.8333, 0.3508], ["H", 0.6667, 0.6667, 0.3508], ["H", 0.6667, 0.1667, 0.3508], ["H", 0.8333, 0.5, 0.3508], ["H", 0.0, 0.8333, 0.3508], ["H", 1.0, 0.3333, 0.3508], ["Ga", 0.9962, 0.4976, 0.9981], ["Ga", 0.1655, 0.8304, 0.9999], ["Ga", 0.0019, 0.0026, 0.9968], ["Ga", 0.1699, 0.3356, 0.9985], ["Ga", 0.3328, 0.6659, 0.001], ["Ga", 0.334, 0.1715, 0.0023], ["Ga", 0.5059, 0.5092, 0.9982], ["Ga", 0.6684, 0.8393, 0.0017], ["Ga", 0.5021, 0.0068, 0.0024], ["Ga", 0.6684, 0.3378, 0.9995], ["Ga", 0.8361, 0.6725, 0.0002], ["Ga", 0.8352, 0.1669, 0.0028], ["N", 0.1649, 0.6648, 0.0139], ["N", 0.3309, 0.0001, 0.0138], ["N", 0.1661, 0.1688, 0.0142], ["N", 0.3377, 0.5016, 0.0138], ["N", 0.4987, 0.8361, 0.0141], ["N", 0.5038, 0.3413, 0.0136], ["N", 0.6693, 0.6715, 0.0139], ["N", 0.8374, 0.9988, 0.0153], ["N", 0.6686, 0.1737, 0.0156], ["N", 0.8336, 0.5039, 0.0132], ["N", 0.003, 0.8361, 0.0137], ["N", 0.0046, 0.3377, 0.0142], ["Ga", 0.1658, 0.666, 0.0566], ["Ga", 0.3322, 0.9994, 0.057], ["Ga", 0.1652, 0.1667, 0.0566], ["Ga", 0.3337, 0.4992, 0.0565], ["Ga", 0.4997, 0.8333, 0.0572], ["Ga", 0.5013, 0.3354, 0.0566], ["Ga", 0.6669, 0.6668, 0.0568], ["Ga", 0.8349, 0.9996, 0.0572], ["Ga", 0.6674, 0.1684, 0.0576], ["Ga", 0.8337, 0.5005, 0.0564], ["Ga", 0.0005, 0.8345, 0.0564], ["Ga", 0.0017, 0.3348, 0.0567], ["N", 0.0, 0.5, 0.0709], ["N", 0.1667, 0.8333, 0.0709], ["N", 0.0, 0.0, 0.0709], ["N", 0.1667, 0.3333, 0.0709], ["N", 0.3333, 0.6667, 0.0709], ["N", 0.3333, 0.1667, 0.0709], ["N", 0.5, 0.5, 0.0709], ["N", 0.6667, 0.8333, 0.0709], ["N", 0.5, 0.0, 0.0709], ["N", 0.6667, 0.3333, 0.0709], ["N", 0.8333, 0.6667, 0.0709], ["N", 0.8333, 0.1667, 0.0709], ["Ga", 0.0, 0.5, 0.1138], ["Ga", 0.1667, 0.8333, 0.1138], ["Ga", 0.0, 0.0, 0.1138], ["Ga", 0.1667, 0.3333, 0.1138], ["Ga", 0.3333, 0.6667, 0.1138], ["Ga", 0.3333, 0.1667, 0.1138], ["Ga", 0.5, 0.5, 0.1138], ["Ga", 0.6667, 0.8333, 0.1138], ["Ga", 0.5, 0.0, 0.1138], ["Ga", 0.6667, 0.3333, 0.1138], ["Ga", 0.8333, 0.6667, 0.1138], ["Ga", 0.8333, 0.1667, 0.1138], ["N", 0.1667, 0.6667, 0.1279], ["N", 0.3333, 1.0, 0.1279], ["N", 0.1667, 0.1667, 0.1279], ["N", 0.3333, 0.5, 0.1279], ["N", 0.5, 0.8333, 0.1279], ["N", 0.5, 0.3333, 0.1279], ["N", 0.6667, 0.6667, 0.1279], ["N", 0.8333, 1.0, 0.1279], ["N", 0.6667, 0.1667, 0.1279], ["N", 0.8333, 0.5, 0.1279], ["N", 0.0, 0.8333, 0.1279], ["N", 1.0, 0.3333, 0.1279], ["Ga", 0.1667, 0.6667, 0.1707], ["Ga", 0.3333, 1.0, 0.1707], ["Ga", 0.1667, 0.1667, 0.1707], ["Ga", 0.3333, 0.5, 0.1707], ["Ga", 0.5, 0.8333, 0.1707], ["Ga", 0.5, 0.3333, 0.1707], ["Ga", 0.6667, 0.6667, 0.1707], ["Ga", 0.8333, 1.0, 0.1707], ["Ga", 0.6667, 0.1667, 0.1707], ["Ga", 0.8333, 0.5, 0.1707], ["Ga", 0.0, 0.8333, 0.1707], ["Ga", 1.0, 0.3333, 0.1707], ["N", 0.0, 0.5, 0.1848], ["N", 0.1667, 0.8333, 0.1848], ["N", 0.0, 0.0, 0.1848], ["N", 0.1667, 0.3333, 0.1848], ["N", 0.3333, 0.6667, 0.1848], ["N", 0.3333, 0.1667, 0.1848], ["N", 0.5, 0.5, 0.1848], ["N", 0.6667, 0.8333, 0.1848], ["N", 0.5, 0.0, 0.1848], ["N", 0.6667, 0.3333, 0.1848], ["N", 0.8333, 0.6667, 0.1848], ["N", 0.8333, 0.1667, 0.1848], ["Ga", 0.0, 0.5, 0.2277], ["Ga", 0.1667, 0.8333, 0.2277], ["Ga", 0.0, 0.0, 0.2277], ["Ga", 0.1667, 0.3333, 0.2277], ["Ga", 0.3333, 0.6667, 0.2277], ["Ga", 0.3333, 0.1667, 0.2277], ["Ga", 0.5, 0.5, 0.2277], ["Ga", 0.6667, 0.8333, 0.2277], ["Ga", 0.5, 0.0, 0.2277], ["Ga", 0.6667, 0.3333, 0.2277], ["Ga", 0.8333, 0.6667, 0.2277], ["Ga", 0.8333, 0.1667, 0.2277], ["N", 0.1667, 0.6667, 0.2417], ["N", 0.3333, 1.0, 0.2417], ["N", 0.1667, 0.1667, 0.2417], ["N", 0.3333, 0.5, 0.2417], ["N", 0.5, 0.8333, 0.2417], ["N", 0.5, 0.3333, 0.2417], ["N", 0.6667, 0.6667, 0.2417], ["N", 0.8333, 1.0, 0.2417], ["N", 0.6667, 0.1667, 0.2417], ["N", 0.8333, 0.5, 0.2417], ["N", 0.0, 0.8333, 0.2417], ["N", 1.0, 0.3333, 0.2417], ["H", 0.3333, 1.0, 0.264], ["H", 0.1667, 0.1667, 0.264], ["H", 0.3333, 0.5, 0.264], ["H", 0.5, 0.8333, 0.264], ["H", 0.6667, 0.6667, 0.264], ["H", 0.6667, 0.1667, 0.264], ["H", 0.8333, 0.5, 0.264], ["H", 0.0, 0.8333, 0.264], ["H", 1.0, 0.3333, 0.264], ["Al", 0.8322, 0.4563, 0.7914], ["O", 0.0509, 0.3813, 0.7104], ["Al", 0.7601, 0.1691, 0.8917], ["O", 0.5272, 0.0407, 0.9623], ["Al", 0.0542, 0.7991, 0.7851], ["O", 0.6542, 0.3423, 0.9576], ["O", 0.4476, 0.437, 0.8215], ["O", 0.6819, 0.3543, 0.6543], ["N", 0.7223, 0.4037, 0.8331], ["O", 0.6602, 0.7176, 0.8189], ["O", 0.1493, 0.3367, 0.8539], ["Al", 0.0286, 0.9592, 0.7287], ["O", 0.0192, 0.1625, 0.696], ["Al", 0.9568, 0.4553, 0.7248], ["N", 0.7833, 0.7995, 0.9076], ["O", 0.1569, 0.8399, 0.6547], ["O", 0.9644, 0.8988, 0.7972], ["Hf", 0.9548, 0.2069, 0.8389], ["Al", 0.3259, 0.1589, 0.8876], ["O", 0.3393, 0.8618, 0.8754], ["O", 0.1252, 0.6411, 0.8558], ["Al", 0.2881, 0.076, 0.8198], ["O", 0.0398, 0.8414, 0.904], ["N", 0.0408, 0.0035, 0.9562], ["Al", 0.015, 0.8352, 0.9436], ["N", 0.478, 0.1806, 0.8171], ["Al", 0.5364, 0.3538, 0.8353], ["O", 0.9336, 0.0316, 0.8559], ["O", 0.1978, 0.6154, 0.9092], ["O", 0.4029, 0.2369, 0.7587], ["N", 0.987, 0.9901, 0.6541], ["O", 0.8051, 0.2968, 0.9182], ["O", 0.876, 0.3028, 0.8649], ["N", 0.6544, 0.8609, 0.6551], ["O", 0.686, 0.3362, 0.7723], ["O", 0.0073, 0.2125, 0.7991], ["N", 0.845, 0.6605, 0.6632], ["O", 0.8554, 0.9119, 0.7171], ["O", 0.735, 0.1278, 0.8157], ["Al", 0.3074, 0.9823, 0.6762], ["O", 0.3598, 0.4867, 0.9058], ["N", 0.4963, 0.0195, 0.7665], ["O", 0.4402, 0.9547, 0.6561], ["Hf", 0.9572, 0.9981, 0.897], ["Al", 0.6909, 0.7225, 0.9421], ["O", 0.9784, 0.4631, 0.8153], ["N", 0.4296, 0.1153, 0.91], ["O", 0.3225, 0.8783, 0.7091], ["O", 0.3717, 0.607, 0.7014], ["Al", 0.3407, 0.5071, 0.9426], ["O", 0.5429, 0.7612, 0.7533], ["O", 0.6582, 0.8488, 0.9604], ["O", 0.0745, 0.8458, 0.747], ["Al", 0.4327, 0.3324, 0.7261], ["O", 0.0743, 0.109, 0.7493], ["O", 0.3015, 0.6338, 0.9608], ["N", 0.207, 0.7102, 0.7667], ["O", 0.033, 0.6272, 0.708], ["Al", 0.0336, 0.0785, 0.7872], ["O", 0.3032, 0.1321, 0.6575], ["Hf", 0.3328, 0.369, 0.784], ["Hf", 0.481, 0.8114, 0.6772], ["O", 0.9537, 0.4567, 0.7617], ["Al", 0.3362, 0.5043, 0.6689], ["Al", 0.8636, 0.7066, 0.8903], ["Al", 0.6626, 0.0067, 0.9479], ["Al", 0.6345, 0.3007, 0.6899], ["O", 0.5201, 0.5648, 0.9573], ["O", 0.4365, 0.3204, 0.8691], ["O", 0.18, 0.3816, 0.7593], ["Al", 0.8283, 0.7414, 0.8174], ["Hf", 0.1412, 0.8311, 0.855], ["N", 0.9188, 0.7166, 0.8515], ["Al", 0.2793, 0.681, 0.8759], ["Hf", 0.9065, 0.4975, 0.8554], ["O", 0.8875, 0.6434, 0.7926], ["O", 0.1799, 0.1515, 0.9064], ["O", 0.8358, 0.7012, 0.9589], ["Hf", 0.1359, 0.5136, 0.7842], ["O", 0.5006, 0.5204, 0.6558], ["O", 0.862, 0.1784, 0.6562], ["N", 0.1834, 0.3329, 0.956], ["Al", 0.5214, 0.1969, 0.7767], ["Al", 0.6402, 0.9969, 0.7887], ["O", 0.8392, 0.5421, 0.9019], ["N", 0.2129, 0.8854, 0.8107], ["Al", 0.4954, 0.1752, 0.9453], ["Al", 0.6495, 0.5794, 0.6807], ["Al", 0.1163, 0.2689, 0.7276], ["O", 0.771, 0.9975, 0.7675], ["O", 0.616, 0.1222, 0.867], ["Al", 0.4886, 0.6247, 0.7299], ["O", 0.2354, 0.046, 0.8577], ["N", 0.1838, 0.3375, 0.6561], ["Al", 0.0193, 0.3226, 0.6726], ["O", 0.6258, 0.0053, 0.9107], ["O", 0.3522, 0.188, 0.9617], ["Al", 0.7016, 0.8852, 0.7381], ["O", 0.136, 0.7849, 0.9585], ["O", 0.1281, 0.971, 0.6969], ["N", 0.8285, 0.1441, 0.9631], ["O", 0.2718, 0.2794, 0.7078], ["Al", 0.8139, 0.4411, 0.9347], ["O", 0.3296, 0.5539, 0.7991], ["O", 0.6165, 0.9529, 0.7106], ["O", 0.3409, 0.6522, 0.6507], ["Al", 0.3507, 0.8602, 0.7878], ["Al", 0.6482, 0.2036, 0.8328], ["Al", 0.4887, 0.6908, 0.8179], ["Al", 0.1654, 0.7612, 0.7309], ["Al", 0.4829, 0.0086, 0.8912], ["O", 0.9965, 0.4695, 0.6555], ["Al", 0.1674, 0.1645, 0.6752], ["O", 0.2136, 0.1643, 0.8016], ["O", 0.5759, 0.4153, 0.7016], ["Hf", 0.3426, 0.4408, 0.8645], ["Al", 0.9067, 0.5367, 0.6763], ["Hf", 0.8337, 0.9988, 0.6774], ["Hf", 0.9715, 0.2891, 0.9396], ["Al", 0.0096, 0.8472, 0.6682], ["O", 0.3955, 0.6433, 0.8547], ["O", 0.6332, 0.6841, 0.7065], ["O", 0.4885, 0.8476, 0.8073], ["O", 0.5033, 0.1406, 0.7038], ["Al", 0.155, 0.6399, 0.9438], ["O", 0.9094, 0.1471, 0.9054], ["O", 0.8102, 0.394, 0.7023], ["N", 0.9826, 0.4855, 0.9558], ["Al", 0.1939, 0.1705, 0.9452], ["O", 0.4518, 0.4734, 0.7484], ["Al", 0.4949, 0.0051, 0.7264]]}, "definitions": "The barrier for holes is the channel's valence edge less the insulator's, and that for electrons is the insulator's conduction edge less the channel's. By our own rule, the glass's valence edge passes over one filled level for every 20 anions, which in oxides usually puts it 0.2 to 0.7 eV under the highest, and with nitrogen can put it further. Its conduction edge passes over up to as many empty levels that are spread over fewer than ten atoms.", "run_times": ["r²SCAN and HSE06 on the channel's crystal (4 atoms): 11 s on 16 vCPUs (Intel Xeon).", "melt, quench and vibrations of the glass with PET-MAD, 6 runs (123 atoms): 2,396 to 3,025 s each on 4 vCPUs (AMD EPYC).", "r²SCAN relaxation of the glass in the DFT code, 6 runs (123 atoms): 190 to 722 s each on 16 vCPUs (Intel Xeon).", "levels of the glass in the DFT code, once with HSE06 and twice with dielectric-dependent PBE0, 6 runs (123 atoms): 408 to 781 s each on 16 vCPUs (Intel Xeon).", "melt and quench of the insulator on the channel with PET-MAD, 10 runs (299 atoms): 729 to 2,832 s each on 16 vCPUs (AMD EPYC, Intel Xeon).", "r²SCAN relaxation of the stack in the DFT code, 10 runs (389 atoms): 439 to 1,139 s each on 16 vCPUs (AMD EPYC, Intel Xeon)."]}